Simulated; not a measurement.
{"fragment": "SiH2Br", "formula": "SiH2Br", "face": "hexagonal MoSi₂(10-11)", "about": "Part of a network of reactions for the thermal atomic layer deposition of MoSi2 on itself. The slab was cut from the crystal at rev-vdW-DF2's lattice (a = 4.612, c = 6.600 Å), and is 6.8 Å thick, with its lowest 45% of atoms held and Si outermost. In rev-vdW-DF2 it had the lowest surface energy, by only 0.7%, of 24 endings of 6 low-index faces that aren't polar, each in its smallest cell, at chemical potentials midway between those of the film's equilibria with its two neighbouring solids. In rev-vdW-DF2's tests of this slab with Cl, CO and an adatom, a finer k-mesh than the energies' moved an energy of adsorption by up to 0.02 eV (1.5%), a wider cell (where the site was the same) by 0.02 eV (1.3%), and more held layers by 0.03 eV (2.0%), where the percentages are of those energies' mean size. The solid MoSi2 of a cycle's reactions is the usual form, against which this one's static energy is +0.028 eV an atom in rev-vdW-DF2. The film is taken to be this form of the crystal, though it may grow in another, or be amorphous.", "method": "Plane-wave PAW DFT. rev-vdW-DF2 made the structures and vibrations, from starts that learned potentials proposed, and r²SCAN+rVV10, optB88-vdW and RPBE are single points on those structures. optB88-vdW is close kin to rev-vdW-DF2, so their agreement shows little, and RPBE has no dispersion, so it binds large fragments too weakly. A star marks what is adsorbed. Each fragment is alone in its cell on a clean face, where a film that grows is crowded and rough. Energies are electronic, with no zero-point energy unless they say so. The slab is Mo18Si42, with its lowest 27 atoms held, in a cell of 1.07 nm² by 22.5 Å, with a dipole correction. Its k-mesh is 2×2 shifted for structures and 3×3 for energies, which are extrapolated from a Gaussian smearing of 0.2 eV. Each energy had a search for lower electronic states. rev-vdW-DF2's also tested for a magnet, and the other methods have spin only where it found one. Free molecules and solids were relaxed in rev-vdW-DF2 too, in cells and meshes of their own, and each method has one cutoff for them and the slab. Atoms count as bonded within 1.22 times the sum of their covalent radii plus 0.1 Å, and hollows of different stacking aren't told apart. Wavenumbers are with the slab held still, so by the reduced mass the stretch of a bond to one of its atoms is too low, by up to about half where that atom is much the lighter.", "search": "The learned potential PET-MAD relaxed 40 starts, which were made by docking it at random sites. It then tried 16 changes to the lowest. Another learned potential relaxed 96 more starts. DFT relaxed 6 of the proposed structures.", "known_errors": ["Against 9 binding energies of H, O and small molecules on Ru, Rh and Ir, derived from measurements, the mean absolute error was 0.33 eV (29% of the mean size) in rev-vdW-DF2, 0.49 (43%) in r²SCAN+rVV10, 0.33 (29%) in optB88-vdW and 0.29 (25%) in RPBE. In rev-vdW-DF2, all of them were too strong. RPBE's error is mostly that of NH₃ and two alkanes, which it binds too weakly or not at all. In rev-vdW-DF2, 7 differences between them of over 0.2 eV (0.61 on average) were 25% off, and 100% had the right sign. So rev-vdW-DF2 missed our pass mark (0.2 eV and 25%, with differences under 50% off and 85% right in sign). Trends between faces are barely tested. No measured case had a halogen, a precursor or a large ligand, or was on Mo or a compound.", "A random 75 early fragments were searched again, about three times as hard and from another seed. In rev-vdW-DF2 that found a state over 0.1 eV lower (3% of a mean formation energy) in 6 of them, by at most 0.8 eV. The larger ones among them had had about 50 to 65 starts on PET-MAD, where later ones have 112."], "first_starts_that_became_something_else_on_PET-MAD": {"SiHBr* + H*": 1, "SiH2* + Br*": 1, "SiH* + Br* + H*": 1}, "formation_energy_eV": {"reaction": "SiH4(g) + HBr(g) → SiH2Br* + 1.5 H2(g)", "rev-vdW-DF2": -1.54, "r²SCAN+rVV10": -1.57, "optB88-vdW": -1.49, "RPBE": -0.72, "range": "0.85 eV, 64% of their mean size (0.08 eV without RPBE)", "signs": "agree"}, "in_rev-vdW-DF2": {"bonded": "Si to 1 Mo and 1 Si", "bonds_to_the_slab_Å": {"Si1–Mo(s)": [2.54], "Si1–Si(s)": [2.83]}, "own_bonds_Å": {"Si1–H2": 1.53, "Si1–H3": 1.5, "Si1–Br4": 2.4}, "bader_charge_e": -0.24, "bader_charges_e": {"Si1": 1.6, "H2": -0.64, "H3": -0.62, "Br4": -0.58}, "work_function_eV": {"clean": 5.07, "with_it": 5.18}, "d_band_centre_of_the_bonded_atoms_when_clean_eV": -0.1, "largest_move_of_a_slab_atom_Å": 0.14, "wavenumbers_cm-1": "24 42 79 103 230 277 407 636 734 894 1903 2107", "poses_and_their_eV_above_it_on_the_structures_mesh": [["Si to 1 Mo and 1 Si", 0.0], ["Si to 1 Mo and 2 Si; H to 1 Si", 0.07]], "structure_Å": "Si1 0.00 0.00 1.29; H2 1.47 0.03 1.72; H3 -0.71 0.70 2.41; Br4 -0.33 -2.26 2.04; Mo(s) -0.38 0.60 -1.16; Si(s) 2.07 -0.10 -0.64"}, "doubts": ["Some of these results are doubtful; see the notes after them."], "notes_on_the_results": {"doubts": ["In DFT 4 of its 6 starts didn't stay whole, and the lowest of those became SiH* + Br* + H*, so this minimum may be a high and short-lived one, whose energy is no guide to how strongly the face binds it."]}, "run_times": ["a search for a fragment's poses with the learned potential PET-MAD (64 atoms): 179 s on 16 vCPUs (Intel Xeon).", "relaxations with a learned potential, and not DFT (64 atoms): 12 s on one shared H100.", "rev-vdW-DF2 relaxation of a slab, 7 runs (60 to 64 atoms): 35 to 194 s each on 16 vCPUs (AMD EPYC, Intel Xeon).", "rev-vdW-DF2 single point on a slab, with a search for lower electronic states, 4 runs (60 to 64 atoms): 17 to 202 s each on 16 vCPUs (AMD EPYC).", "r²SCAN+rVV10 single point on a slab, with a search for lower electronic states, 2 runs (60 to 64 atoms): 61 to 85 s each on 16 vCPUs (AMD EPYC, Intel Xeon).", "optB88-vdW single point on a slab, with a search for lower electronic states, 2 runs (60 to 64 atoms): 37 to 101 s each on 16 vCPUs (Intel Xeon).", "RPBE single point on a slab, with a search for lower electronic states, 2 runs (60 to 64 atoms): 30 to 34 s each on 16 vCPUs (Intel Xeon).", "rev-vdW-DF2 force constants of an adsorbate by finite differences in the DFT code (64 atoms): 218 s on 16 vCPUs (AMD EPYC)."]}